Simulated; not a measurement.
{"formula": "Cd3SiO5", "space_group": "P4/nmm", "property": "point defect", "of": {"defect": "interstitial Cd"}, "method": {"name": "r²SCAN supercell at one k-point, searched from several starting structures in PBEsol, relaxed in VASP, given its energies by single points in our DFT code, corrected for its size, and set against HSE06's band edges", "program": "VASP 6.6.1 for the supercells' structures, with our DFT code for their energies, our DFT code for the band edges and the permittivity, and pydefect 0.10.1 for the correction", "known_error": "This sort of defect wasn't checked systematically, but donors' levels deeper than 0.1 eV were 0.4 eV from measured ones on average, and anion vacancies' 0.6 eV; formation energies were 0.5 eV off for Schottky and Frenkel pairs, nearly all in halides, and a like calculation of neutral oxygen vacancies was 0.8 eV off. All those tests but the oxygen vacancies' had VASP's energies for the supercells, and not our DFT code's. The cells weren't relaxed again in our DFT code, which would usually change the energies only slightly."}, "notes": ["Charges from +2 to 0 were calculated, in a supercell of 72 atoms whose images lie 10.0 Å apart. There, at one mean-value k-point, away from Γ, VASP relaxed seven defect structures with PBEsol, and then, with r²SCAN, the best at each charge that the defect held. A relaxation stops, often at its first step in the second functional, once it is predicted to gain under 4 meV more in the first or 8 meV in the second, and that gain is counted. One that runs out of steps may have up to 50 meV left. The size correction (after Kumagai and Oba) uses a static permittivity of 9.4 to 19.2 by axis.", "Only its likeliest places were calculated, so a lower one may have been missed. Only the nearest neighbours are listed, so longer bonds may be left out. HSE06 often makes so wide a gap too narrow, by a few tenths of an eV or, in the widest, by over 2 eV, so levels may lie further from one edge or both than is given, and one just inside the true gap may be missed. The edges' error also passes into the formation energies of charged states, and of those with a shallow or localised carrier.", "The remaining notes are on the crystal's structure and ground state.", "The gap of an oxide of Zn, Cd, In or tetravalent Sn in r²SCAN is often half the real one."], "caution": "Some of these results are doubtful; see the notes after them.", "structure": {"origin_choice": 2, "cell": {"a": 6.827, "c": 4.997}, "sites": [["Cd", "2c", 0.25, 0.25, 0.4647], ["Cd", "4d", 0, 0, 0], ["Si", "2b", 0.75, 0.25, 0.5], ["O", "2c", 0.25, 0.25, 0.8938], ["O", "8i", 0.25, 0.5607, 0.3008]], "relaxed_in": "r²SCAN", "starting_structure": "a calculated one from the Materials Project"}, "values": {"host_band_gap_eV": 2.52, "stable_charges": [2, 1, 0], "further_charges_may_be_stable": true, "transition_levels": [{"charges": "+2/+1", "above_valence_band_eV": 2.45, "below_conduction_band_eV": 0.07, "kind": "shallow donor"}, {"charges": "+1/0", "above_valence_band_eV": 2.5, "below_conduction_band_eV": 0.02, "kind": "shallow donor"}], "formation_energy_with_fermi_level_at_valence_band_top_eV": {"+2": -1.97, "+1": 0.48, "0": 2.98}, "formation_energy_with_fermi_level_in_mid_gap_eV": 0.55, "growth_for_these_energies": {"favours_the_defect": "most", "chemical_potentials_from_elements_at_0_K_eV": {"Cd": 0.0}, "in_equilibrium_with": ["elemental Cd"]}, "opposite_growth": {"chemical_potentials_from_elements_at_0_K_eV": {"Cd": -1.41}, "in_equilibrium_with": ["O₂ gas at 1000 K and 1 bar", "solid CdO from the Materials Project"], "adds_to_formation_energy_eV": 1.41}}, "ground_state": {"method": "r²SCAN", "program": "our DFT code", "energy_above_hull_meV_per_atom": 1, "magnetic_order": "none"}, "notes_on_the_results": {"notes": ["Aligned by the mean electrostatic potential, HSE06's valence-band top lies 0.70 eV below r²SCAN's, and its conduction-band bottom 0.27 eV above r²SCAN's, whose gap is 1.54 eV with the supercell's settings. Unless it is said below, a deep level stays put while those edges move, so its depth changes by that edge's shift.", "The formation energies and levels are from single points in our DFT code with r²SCAN, at the same k-point, on the structures that VASP relaxed: the perfect cell's and the defect's at charges of +2, +1 and 0. The elements' energies are our DFT code's too, as the chemical potentials are. The structures, the spins, the orbitals that decide which states count and the band masses are VASP's. So are r²SCAN's own gap and band edges above.", "The level (+2/+1) is shallow: no deeper state of its electron was found by a search that began in PBEsol, and a hydrogen-like model with a calculated band mass of 0.28 free-electron masses binds it by roughly 0.067 eV. The level (+1/0) is shallow: no deeper state of its electron was found by a search that began in PBEsol, and a hydrogen-like model with a calculated band mass of 0.28 free-electron masses binds it by roughly 0.017 eV.", "At a charge of +2, it has 4 O at 2.06 to 2.45 Å, and one Cd atom has moved 1.1 Å away from it.", "At a charge of 0 it or the atoms near it can rearrange, but the best such structure that was found misses being stable by 0.25 eV where it comes nearest: it has 3 O at 2.05 to 2.41 Å and 1 Cd at 2.42 Å, and one Cd atom has moved 1.2 Å away from it.", "No run was made at a negative charge, since the search stops where PBEsol shows no level of the defect's own for more electrons, so such a state isn't ruled out.", "O₂ is taken as no richer than at 1000 K and 1 bar, and all else is at 0 K. With the Fermi level less than 0.98 eV above the valence-band top its energy is below zero, so it would form until it had pushed the Fermi level back."]}, "run_times": {"this_property": ["Our DFT code, r²SCAN single point (18 atoms, 48 k-points): 8 s on 4 vCPUs (Intel Xeon 6975P-C).", "Our DFT code, HSE06 single point with band energies (18 atoms, 54 k-points, bands at 1 k-point): 34 s on 16 vCPUs (AMD EPYC).", "Our DFT code, r²SCAN single point with band energies (18 atoms, 108 k-points, bands at 4 k-points): 18 s on 4 vCPUs (AMD EPYC).", "Our DFT code, r²SCAN DFPT Γ-point phonons, permittivity and Born charges with their ground state (18 atoms, 72 k-points, further k-points of its own for the field's response): 83 s on 16 vCPUs (AMD EPYC).", "pydefect, finite-size charge corrections, 7 runs: 2 to 3 s each on 4 vCPUs (AMD EPYC), summing to 17 s.", "Our DFT code, r²SCAN single point, 4 runs (1 k-point): from 34 s (72 atoms) to 89 s (73 atoms) on 4 vCPUs (Intel Xeon), summing to 4.4 min.", "Its runs, timed or not, include those on the perfect crystal, and any on an element, but not those behind its hull of competing phases."]}}